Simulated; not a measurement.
{"step": "SiH3CH3* → CH3* + SiH3*", "covered_by": "CH3*, 14 in the cell, or 8.8 a nm²", "face": "MnP-type RhSi(011)", "about": "Part of a network of reactions for the thermal atomic layer deposition of RhSi on itself. The slab was cut from the crystal at rev-vdW-DF2's lattice (a = 5.570, b = 3.107, c = 6.393 Å), and is 7.0 Å thick, with its lowest 50% of atoms held and Si outermost. In rev-vdW-DF2 it had the lowest surface energy of 38 endings of 9 low-index faces that aren't polar, each in its smallest cell, at chemical potentials midway between those of the film's equilibria with its two neighbouring solids. In rev-vdW-DF2's tests of this slab with Cl, CO and an adatom, a finer k-mesh than the energies' moved an energy of adsorption by up to 0.02 eV (1.2%), and more held layers by 0.05 eV (3.8%), where the percentages are of those energies' mean size. The film is taken to be this form of the crystal, though it may grow in another, or be amorphous.", "method": "Plane-wave PAW DFT in our DFT code. rev-vdW-DF2 made the structures and vibrations, from starts that learned potentials proposed, and r²SCAN+rVV10, optB88-vdW and RPBE are single points on those structures. optB88-vdW is close kin to rev-vdW-DF2, so their agreement shows little. RPBE has no dispersion, so it binds large fragments too weakly, to the slab and to each other. A star marks what is adsorbed. Energies are electronic, with no zero-point energy unless they say so. PET-MAD ran with D3 dispersion. The slab is Rh48Si48, with its lowest 48 atoms held, in a cell of 1.58 nm² by 27.5 Å, with a dipole correction. Its k-mesh is 2×2 shifted for structures and 2×2 shifted for energies, which are extrapolated from a Gaussian smearing of 0.2 eV. Each energy had a search for lower electronic states. rev-vdW-DF2's also tested for a magnet, and the other methods have spin only where it found one. In a bond or a structure the slab's atoms are marked (s) and the layer's (l), and z is from the slab's highest atom under the layer alone. Atoms count as bonded within 1.22 times the sum of their covalent radii plus 0.1 Å, and hollows of different stacking aren't told apart. Wavenumbers are with the slab held still, so by the reduced mass the stretch of a bond to one of its atoms is too low, by up to about half where that atom is much the lighter. The layer is held still too, so the stretch of a heavy atom's bond to one of its light atoms can be several times too low. The layer's copies are spectators, and whatever the equation names is added to them. Every structure has that same count, which stay whole on the slab but are arranged anew, and its energy is taken against the layer alone, as its own search arranged it, which needn't be the lowest way. What is added can squeeze the spectators into the rest of a small cell, which can cost more than on a wide face at this coverage. Only a metal atom that is added, bare or in a complex, may bond to spectators, and not if one of its ligands is their like. Any other bond to one counts as another species, and so as another step. Whether such a layer would form, or last at a process's temperature, isn't tested here. Each reactant and product is at its lowest found, in a cell of its own with the whole layer. But SiH3CH3* was sought by landing the free molecule, so a lower form may lie behind a barrier. A path may pass through such a form, and the values still count from the given one.", "the_layer_alone_in_rev-vdW-DF2": {"copies_by_their_bonds": {"C to 1 Si": 8, "C to 1 Rh": 4, "C to 2 Rh; H to 1 Rh": 1, "C to 2 Rh": 1}}, "search": "The learned potential PET-MAD began 18 scans and 40 guesses with the bonds half made, tried tops in 96 further arrangements of the spectators, and refined the lowest. DFT tried 2 of its lowest paths, and a lower one may exist. Moves between sites, of the spectators too, are taken to be faster than the step.", "known_errors": ["Against 15 barriers of small molecules on Ru, Rh, Ir and NiAl, derived from measurements (three are those of functionals that match molecular beams, one of them RPBE), the mean absolute error was 0.41 eV (46% of the mean size) in rev-vdW-DF2, 0.50 (55%) in r²SCAN+rVV10, 0.35 (39%) in optB88-vdW and 0.16 (18%) in RPBE. On average rev-vdW-DF2 put the 7 from the gas 0.56 eV (77%) too low, the 5 splittings on the surface 0.29 eV (31%) too low and the 3 recombinations 0.28 eV (22%) too high. In rev-vdW-DF2, 29 differences between them of over 0.2 eV (0.87 on average) were 58% off, and 86% had the right sign. So rev-vdW-DF2 missed our pass mark (0.2 eV and 25%, with differences under 50% off and 85% right in sign). RPBE met it. Trends between faces are barely tested. No measured case had a halogen, a precursor or a large ligand, or was on Mo or a silicide.", "That check is of clean faces. Among spectators only two values were checked, water's binding among O on Ru and CO's barrier to burning among O on Rh (with 0.44 of a layer, against the measured 0.5), and the mean absolute error was 0.18 eV (20% of the mean size) in rev-vdW-DF2, 0.33 (37%) in r²SCAN+rVV10, 0.18 (21%) in optB88-vdW and 0.27 (30%) in RPBE. These are too few for a pass.", "A lower arrangement may exist. A fragment that is no step's reactant has seldom had such a start.", "Of 161 random states and tops on covered faces, a search twice as long from another seed found one lower by over 0.1 eV for 29 (18%), by 1.12 eV at most, and only a higher one for 25. It found one for 1 of the 2 that had none.", "In 14 random cases with no spin in the narrower cells, VASP's r²SCAN+rVV10 gave the saddles' heights over their two ends within 0.008 eV of this program's on average (1.0% of their mean size), and 0.04 eV at worst."], "outcome": "On the lowest proposed path DFT couldn't converge this step's saddle, so the barrier is only an estimate, which may be too high or too low. The top is no stationary point: DFT relaxed it with its reacting coordinates held where PET-MAD's path was highest, and with springs on any other bond within the adsorbate that was about to part. Its distances from the slab were held too, as a first relaxation slid away from that point or was otherwise unsound. ", "reaction_energy_eV": {"covered": {"rev-vdW-DF2": 0.4, "r²SCAN+rVV10": 0.19, "optB88-vdW": 0.75, "RPBE": 1.94, "range": "1.75 eV, 213% of their mean size (0.56 eV without RPBE)", "signs": "agree"}, "clean": {"rev-vdW-DF2": -1.06, "r²SCAN+rVV10": -1.17, "optB88-vdW": -1.02, "RPBE": -0.95}}, "in_rev-vdW-DF2": {"apart": {"SiH3CH3*": "it lies clear of the slab", "CH3*": "C to 1 Rh", "SiH3*": "Si to 2 Rh; H to 1 Rh"}, "at_the_top": {"bonds_to_the_slab_Å": {"C1–Si(s)": [1.98]}, "own_bonds_Å": {"C1–H2": 1.12, "C1–H3": 1.09, "C1–H4": 1.09, "C1–Si5": 2.4, "Si5–H6": 1.48, "Si5–H7": 1.48, "Si5–H8": 1.49}, "bader_charge_e": -0.08, "bader_charges_e": {"C1": -0.71, "H2": 0.04, "H3": 0.08, "H4": 0.06, "Si5": 2.35, "H6": -0.63, "H7": -0.63, "H8": -0.64}, "work_function_eV": {"the_layer_alone": 4.28, "with_it": 3.71}, "wavenumbers_cm-1": "345i 75 94 155 208 232 285 329 469 484 691 775 849 895 913 961 1249 1343 2170 2213 2241 2754 3044 3128", "to_the_nearest_spectators_Å": ["H4–H(l) 1.88", "H3–H(l) 1.94", "H4–H(l) 1.96"]}}, "notes": ["SiH3CH3* is bound differently on the clean face (Si to 1 Rh; H to 1 Rh), so the two faces' values are of unlike states.", "The two faces' tops are bound in unlike ways, so their difference includes a change of path.", "In RPBE the reactant lies above the free molecule at this structure, so barriers and rates from that state mean little there."], "doubts": ["Some of these results are doubtful; see the notes after them."], "notes_on_the_results": {"doubts": ["In rev-vdW-DF2 1 of 5 starts of SiH3* on the clean face didn't stay as they were. The lowest of those became SiH2* + H*, 0.12 eV below the given state, which may be short-lived."]}, "run_times": ["a search for a fragment's layers with the learned potential PET-MAD (176 atoms): 6,219 s on 16 vCPUs (AMD EPYC).", "anneals by molecular dynamics, and relaxations with a learned potential, and not DFT (152 atoms): 90 s on one shared H100.", "relaxations with a learned potential, and not DFT (152 atoms): 1 s on one shared H100.", "rev-vdW-DF2 relaxation of a slab in our DFT code, 5 runs (152 atoms): 171 to 238 s each on 16 vCPUs (AMD EPYC).", "rev-vdW-DF2 single point on a slab in our DFT code, with a search for lower electronic states, 4 runs (152 to 160 atoms): 47 to 698 s each on 16 vCPUs (AMD EPYC, Intel Xeon).", "a search for a fragment's poses with the learned potential PET-MAD (104 atoms): 218 s on 16 vCPUs (AMD EPYC).", "a search for a step's saddles with the learned potential PET-MAD, 2 runs (104 to 160 atoms): 3,541 to 4,746 s each on 16 vCPUs (AMD EPYC, Intel Xeon).", "a search for a fragment's poses among spectators with the learned potential PET-MAD (160 atoms): 570 s on 16 vCPUs (AMD EPYC).", "rev-vdW-DF2 search for a saddle and its ends in our DFT code, with the learned potential PET-MAD choosing the steps, 2 runs (160 atoms): 2,844 to 4,945 s each on 16 vCPUs (AMD EPYC).", "r²SCAN+rVV10 single point on a slab in our DFT code, with a search for lower electronic states, 2 runs (152 to 160 atoms): 223 to 331 s each on 16 vCPUs (AMD EPYC, Intel Xeon).", "optB88-vdW single point on a slab in our DFT code, with a search for lower electronic states, 2 runs (152 to 160 atoms): 84 to 133 s each on 16 vCPUs (Intel Xeon).", "RPBE single point on a slab in our DFT code, with a search for lower electronic states, 2 runs (152 to 160 atoms): 46 to 65 s each on 16 vCPUs (Intel Xeon).", "rev-vdW-DF2 relaxation of a held top in our DFT code, with the learned potential PET-MAD choosing the steps, 2 runs (160 atoms): 143 to 359 s each on 16 vCPUs (AMD EPYC, Intel Xeon).", "rev-vdW-DF2 force constants of an adsorbate by finite differences in our DFT code, 2 runs (160 atoms): 714 to 2,225 s each on 16 vCPUs (Intel Xeon)."]}